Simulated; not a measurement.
{"step": "Rh(Me-amd)(CO)2* + O* → Rh(CO)2* + CH3NC(CH3)(O)NCH3*", "covered_by": "O*, 16 in the cell, or 10.2 a nm²", "abbreviations": {"Me-amd": "N,N'-dimethylacetamidinate, C4H9N2"}, "face": "Rh(111)", "about": "Part of a network of reactions for the thermal atomic layer deposition of Rh on itself. The slab was cut from the crystal at rev-vdW-DF2's lattice (a = 3.811 Å), and is 6.6 Å thick, with its lowest 50% of atoms held. In rev-vdW-DF2's tests of this slab with Cl, CO and an adatom, a finer k-mesh than the energies' moved an energy of adsorption by up to 0.01 eV (0.6%), a wider cell (where the site was the same) by 0.04 eV (2.1%), and more held layers by 0.06 eV (3.0%), where the percentages are of those energies' mean size. The clean slab has no moment in rev-vdW-DF2, but r²SCAN+rVV10 has a magnetic state that is 3 meV an atom lower, which isn't used.", "method": "Plane-wave PAW DFT in our DFT code. rev-vdW-DF2 made the structures and vibrations, from starts that learned potentials proposed, and r²SCAN+rVV10, optB88-vdW and RPBE are single points on those structures. optB88-vdW is close kin to rev-vdW-DF2, so their agreement shows little. RPBE has no dispersion, so it binds large fragments too weakly, to the slab and to each other. A star marks what is adsorbed. Energies are electronic, with no zero-point energy unless they say so. PET-MAD ran with D3 dispersion. The slab is Rh100, with its lowest 50 atoms held, in a cell of 1.57 nm² by 25 Å, with a dipole correction. Its k-mesh is 2×2 shifted for structures and 3×3 for energies, which are extrapolated from a Gaussian smearing of 0.2 eV. Each energy had a search for lower electronic states. rev-vdW-DF2's also tested for a magnet, and the other methods have spin only where it found one. In a bond or a structure the slab's atoms are marked (s) and the layer's (l), and z is from the slab's highest atom under the layer alone. Atoms count as bonded within 1.22 times the sum of their covalent radii plus 0.1 Å, and hollows of different stacking aren't told apart. Wavenumbers are with the slab held still, so by the reduced mass the stretch of a bond to one of its atoms is too low, by up to about half where that atom is much the lighter. The layer is held still too, so the stretch of a heavy atom's bond to one of its light atoms can be several times too low. The layer's copies are spectators, and whatever the equation names is added to them. Every structure has that same count, which stay whole on the slab but are arranged anew, and its energy is taken against the layer alone, as its own search arranged it, which needn't be the lowest way. What is added can squeeze the spectators into the rest of a small cell, which can cost more than on a wide face at this coverage. Only a metal atom that is added, bare or in a complex, may bond to spectators, and not if one of its ligands is their like. Any other bond to one counts as another species, and so as another step. Whether such a layer would form, or last at a process's temperature, isn't tested here. Each reactant and product is at its lowest found, in a cell of its own with the whole layer. But Rh(Me-amd)(CO)2* was sought by landing the free molecule, so a lower form may lie behind a barrier. A path may pass through such a form, and the values still count from the given one.", "the_layer_alone_in_rev-vdW-DF2": {"copies_by_their_bonds": {"O to 3 Rh": 16}}, "search": "The learned potential PET-MAD began 64 scans, tried tops in 80 further arrangements of the spectators, and refined the lowest. DFT tried 2 of its lowest paths, and a lower one may exist. Moves between sites, of the spectators too, are taken to be faster than the step.", "known_errors": ["Against 15 barriers of small molecules on Ru, Rh, Ir and NiAl, derived from measurements (three are those of functionals that match molecular beams, one of them RPBE), the mean absolute error was 0.41 eV (46% of the mean size) in rev-vdW-DF2, 0.50 (55%) in r²SCAN+rVV10, 0.35 (39%) in optB88-vdW and 0.16 (18%) in RPBE. On average rev-vdW-DF2 put the 7 from the gas 0.56 eV (77%) too low, the 5 splittings on the surface 0.29 eV (31%) too low and the 3 recombinations 0.28 eV (22%) too high. In rev-vdW-DF2, 29 differences between them of over 0.2 eV (0.87 on average) were 58% off, and 86% had the right sign. So rev-vdW-DF2 missed our pass mark (0.2 eV and 25%, with differences under 50% off and 85% right in sign). RPBE met it. Trends between faces are barely tested. No measured case had a halogen, a precursor or a large ligand, or was on Mo or a silicide.", "In all 26 whole reactions that were checked against tabulated enthalpies (of metal halides, carbonyls and RuO₄), all four methods put the way from the gaseous precursor to the film too far uphill, by a mean 1.6 to 1.9 eV a molecule (47% to 57% of the mean size). Their spread doesn't show this error, and how it's shared among the steps is unknown.", "That check is of clean faces. Among spectators only two values were checked, water's binding among O on Ru and CO's barrier to burning among O on Rh (with 0.44 of a layer, against the measured 0.5), and the mean absolute error was 0.18 eV (20% of the mean size) in rev-vdW-DF2, 0.33 (37%) in r²SCAN+rVV10, 0.18 (21%) in optB88-vdW and 0.27 (30%) in RPBE. These are too few for a pass.", "A lower arrangement may exist. A fragment that is no step's reactant has seldom had such a start.", "Of 161 random states and tops on covered faces, a search twice as long from another seed found one lower by over 0.1 eV for 29 (18%), by 1.12 eV at most, and only a higher one for 25. It found one for 1 of the 2 that had none.", "In 14 random cases with no spin in the narrower cells, VASP's r²SCAN+rVV10 gave the saddles' heights over their two ends within 0.008 eV of this program's on average (1.0% of their mean size), and 0.04 eV at worst."], "outcome": "The top is a saddle that was converged on DFT's forces, with a negative curvature along its mode. DFT relaxations from its two sides gave the structures before and after it. Those could stop at 0.05 eV/Å, so either may be a shelf and no true minimum. It's the highest point of a path of several stages, not all of which DFT followed.", "top_above_the_reactants_eV": {"covered": {"rev-vdW-DF2": 4.61, "r²SCAN+rVV10": 5.11, "optB88-vdW": 4.6, "RPBE": 4.5, "range": "0.61 eV, 13% of their mean size (0.51 eV without RPBE)"}}, "rates": {"about": "By transition-state theory, at kT/h over the highest in free energy of the top and the two sides, with no tunnelling, diffusion or count of equivalent paths. Where two fragments meet, a constant is per site, and is to be multiplied by both coverages. The adsorbate's atoms vibrate harmonically on a rigid slab, with imaginary modes and those under 50 cm⁻¹ raised to that, which understates the entropy of what is loosely bound. They leave out the layer's own vibrations and the entropy of its arrangements. The products apart have no energy here, so no rise to them is counted.", "°C": [200, 300, 400], "forward": {"rev-vdW-DF2_zero_point_change_to_the_top_eV": -0.06, "rev-vdW-DF2_prefactor_over_the_top_at_300_°C_per_s": "1.2e+13", "log10_rate_constant_per_s": {"rev-vdW-DF2": [-35.5, -26.9, -21.0], "r²SCAN+rVV10": [-40.7, -31.3, -24.7], "optB88-vdW": [-35.4, -26.9, -20.9], "RPBE": [-34.3, -26.0, -20.2], "range": [6.4, 5.3, 4.5], "range_without_RPBE": [5.3, 4.4, 3.8]}}}, "in_rev-vdW-DF2": {"apart": {"Rh(Me-amd)(CO)2*": "Rh to 3 Rh; N to 1 Rh; C to 1 Rh", "O*": "O to 3 Rh"}, "along_the_path": {"before": {"eV_against_the_top_on_the_structures_mesh": -2.47, "parting_Rh1–N6_Å": 2.27, "forming_C7–O21_Å": 3.57, "bonded": "Rh to 4 Rh; N to 1 Rh (×2); O to 3 Rh"}, "top": {"eV_against_the_top_on_the_structures_mesh": 0.0, "parting_Rh1–N6_Å": 3.25, "forming_C7–O21_Å": 1.71, "bonded": "Rh to 4 Rh; N to 1 Rh (×2); O to 2 Rh"}, "after": {"eV_against_the_top_on_the_structures_mesh": -0.3, "parting_Rh1–N6_Å": 3.19, "forming_C7–O21_Å": 1.38, "bonded": "Rh to 4 Rh; N to 1 Rh (×2); O to 1 Rh"}}, "at_the_top": {"bonds_to_the_slab_Å": {"Rh1–Rh(s)": [2.53, 2.61, 2.81, 2.94], "N6–Rh(s)": [2.01], "N12–Rh(s)": [2.05], "O21–Rh(s)": [1.99, 2.13]}, "own_bonds_Å": {"C2–N6": 1.46, "N6–C7": 1.43, "C7–C8": 1.51, "C7–N12": 1.38, "N12–C13": 1.45, "Rh1–C17": 1.89, "C17–O18": 1.15, "Rh1–C19": 1.87, "C19–O20": 1.15, "C7–O21": 1.71}, "bader_charge_e": -0.26, "bader_charges_e": {"Rh1": 0.38, "C2": 0.33, "N6": -0.86, "C7": 0.95, "C8": 0.04, "N12": -0.91, "C13": 0.34, "C17": 1.0, "O18": -1.1, "C19": 1.01, "O20": -1.08, "O21": -0.74}, "work_function_eV": {"the_layer_alone": 6.56, "with_it": 5.37}, "wavenumbers_cm-1": "421i 38 41 59 88 91 94 113 130 147 153 160 201 227 239 249 284 306 352 362 374 389 409 417 431 439 448 462 513 525 562 591 771 870 1002 1012 1025 1032 1088 1100 1120 1171 1302 1354 1374 1380 1405 1407 1421 1429 1441 1444 1983 2027 2890 2909 2961 2964 2995 3037 3045 3056 3073", "to_the_nearest_spectators_Å": ["H4–O(l) 2.22", "N12–O(l) 2.40", "H14–O(l) 2.45"]}}, "notes": ["Some of the clean face's values are from a cell of another width.", "The clean face's top is no saddle."], "notes_on_the_results": {"doubts": ["Rh(Me-amd)(CO)2* on the clean face has a ligand that touches its Rh only by another atom than the usual C, which is 2.60 Å away."]}, "run_times": ["a search for a fragment's layers with the learned potential PET-MAD (133 atoms): 1,316 s on 16 vCPUs (AMD EPYC).", "anneals by molecular dynamics, and relaxations with a learned potential, and not DFT (116 atoms): 147 s on one shared H100.", "relaxations with a learned potential, and not DFT (116 atoms): 1 s on one shared H100.", "rev-vdW-DF2 relaxation of a slab in our DFT code, 4 runs (116 atoms): 80 to 96 s each on 16 vCPUs (AMD EPYC).", "rev-vdW-DF2 single point on a slab in our DFT code, with a search for lower electronic states, 4 runs (116 to 137 atoms): 46 to 1,313 s each on 16 vCPUs (AMD EPYC).", "a search for a fragment's poses with the learned potential PET-MAD (120 atoms): 2,304 s on 16 vCPUs (AMD EPYC).", "a search for a step's saddles with the learned potential PET-MAD, 2 runs (121 to 137 atoms): 5,410 to 10,796 s each on 16 vCPUs (Intel Xeon).", "a search for a fragment's poses among spectators with the learned potential PET-MAD (136 atoms): 1,751 s on 16 vCPUs (Intel Xeon).", "rev-vdW-DF2 search for a saddle and its ends in our DFT code, with the learned potential PET-MAD choosing the steps (137 atoms): 2,963 s on 16 vCPUs (Intel Xeon).", "r²SCAN+rVV10 single point on a slab in our DFT code, with a search for lower electronic states, 2 runs (116 to 137 atoms): 272 to 1,416 s each on 16 vCPUs (AMD EPYC, Intel Xeon).", "optB88-vdW single point on a slab in our DFT code, with a search for lower electronic states, 2 runs (116 to 137 atoms): 91 to 322 s each on 16 vCPUs (AMD EPYC, Intel Xeon).", "RPBE single point on a slab in our DFT code, with a search for lower electronic states, 2 runs (116 to 137 atoms): 90 to 227 s each on 16 vCPUs (Intel Xeon).", "rev-vdW-DF2 force constants of an adsorbate by finite differences in our DFT code, 4 runs (137 atoms): 1,892 to 3,371 s each on 16 vCPUs (Intel Xeon)."]}